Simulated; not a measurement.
{"formula": "CsTlCeCl6", "space_group": "P-31c", "property": "Bader charges", "method": {"name": "r²SCAN+rVV10, with Bader's analysis of the density", "program": "our DFT code", "known_error": "In our tests on over 100 crystals, our DFT code's and VASP's mean charges of an element differed by 0.01 e in the median, and by about 0.3 e at most, in perchlorates, where our DFT code's match a calculation with all the electrons."}, "notes": ["A Bader charge is not an oxidation state: in a salt it's usually smaller, and in an alloy it also counts how the atoms share the space.", "Our own script averages the atoms' charges, and gives any maximum of the density on a bond between two like atoms of a non-metal or metalloid to those atoms.", "The values leave out spin–orbit coupling.", "The remaining notes are on the crystal's structure and ground state.", "Without spin–orbit coupling, the gap in r²SCAN+rVV10 of a halide of Tl or Pb is typically about 10% too narrow."], "values": {"mean_charges_e": {"Cs": 0.89, "Tl": 0.79, "Ce": 2.21, "Cl": -0.65}, "mean_basin_volumes_Å3": {"Cs": 38.9, "Tl": 33.1, "Ce": 17.7, "Cl": 36.0}}, "structure": {"cell": {"a": 7.885, "c": 12.471}, "sites": [["Cs", "2b", 0, 0, 0], ["Tl", "2c", "1/3", "2/3", 0.25], ["Ce", "2d", "2/3", "1/3", 0.25], ["Cl", "12i", 0.0494, 0.4029, 0.63]], "relaxed_in": "r²SCAN+rVV10", "starting_structure": "a calculated one from the Alexandria database"}, "ground_state": {"method": "r²SCAN+rVV10", "program": "our DFT code", "energy_above_hull_meV_per_atom": 73, "magnetic_order": "none"}, "notes_on_the_results": {"notes": ["The basins leave out 9% of the cell, where the density is under 0.001 electrons per bohr³."]}, "run_times": {"this_property": ["Our DFT code, r²SCAN+rVV10 single point with Bader charges (18 atoms, 75 k-points): 30 s on 16 vCPUs (Intel Xeon)."]}}